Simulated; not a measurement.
{"film": "amorphous In–Zn oxide (In:Zn = 1:5)", "defect": "one F in place of an O", "method": "Plane-wave PAW DFT in our DFT code, at the one k-point (¼, ¼, ¼) and at the film's own fixed lattice. r²SCAN found the structures, with the middle of a smooth cutoff at 330 eV in the searches and then at 540 eV. HSE06, DD-PBE0 and HISS are single points at those structures, at 510 eV. DD-PBE0 has 1/ε∞ = 0.253 of exact exchange, by the film's calculated ε∞, and HISS is a double range-separated hybrid. An even number of electrons was relaxed without spin, and then tested for a lower magnetic state in r²SCAN, but not in the hybrids. \"HSE06, relaxed\" is no single point, but has each structure converged again in HSE06. At each charge DFT relaxed starting structures about the site. Where a first round of those gave a form of the wanted sort, with an even number of electrons, a learned potential proposed more. The lowest form of that sort was taken, which needn't be the lowest in the cell. Where hops were searched, it then settled, step by step, into any lower minimum that it reaches with its charge kept, either over less than 0.2 eV or, if that minimum is no hop away, by a way no higher than its lowest hop. The film wasn't annealed about it. At +1 it's the ion F⁻ at the chosen O's site, or within 2.5 Å of it. At −1, r²SCAN searched for a form that traps two further electrons on metals, of which one lies within 4.2 Å of that site or of the ion. Where there is none, or the level (+1/−1) lies over the conduction edge, it's a shallow donor as far as this search shows, and any such trap is at most metastable. Its starts had the ion at or beside its site, so that form and level are for an ion that has had no time to diffuse away. Parting into a neutral vacancy and a distant ion is often lower, and is estimated apart, where both were calculated. That adds the vacancy's formation energy to that of the added ion that is its cell's lowest in r²SCAN, with no interaction or barrier. Charge 0 wasn't searched, since all three traps of one electron that we tested gave it to the band in a larger cell. A formation energy has the Fermi level at the same method's conduction edge, counts F from ½F₂ and O from ½O₂ at rest, and has Kumagai and Oba's correction for a charge's images. A level (q/q′) is the Fermi level at which those charges' lowest forms tie. Unless they say otherwise, levels are counted from the same method's conduction edge in the perfect cell, with its atoms at rest, so a positive one is in the band. The valence edge is that cell's highest filled level, and a level under it means that the holes would rather be in the band. Two charges' forms may lie at different places, and what is calculated from both then includes the energy of that move. A site that has no such form, as one that traps nothing, has no value. Two sites that lead to one form count once. Each quantity is over the sites that have it in all the methods shown, if there are at least four, and a method that lacks over a fifth of its sites isn't shown. Any groups are by the metals about the defect's anion, or for a level or a filling about the O that was taken out.", "film's_making": "The film is modelled by 6 cubic, periodic and stoichiometric cells of 150 atoms, with no surface and no hydrogen of their own. A learned potential cooled each from a melt, at 30 K/ps from 1,900 to 700 K, at no pressure. Most compositions were cooled more slowly, but those like this one then tend to crystallise. 2 more of this film's cells were dropped for beginning to crystallise. r²SCAN relaxed the cells to zero pressure, though a cube keeps a shear stress of about 1 GPa, and aged them: it put a vacancy (neutral, and +2) or a proton at each O, or a hydride beside each metal atom, relaxed, undid that and relaxed again, and kept any form that was over 0.04 eV lower with no O–O or metal–metal bond. A wider search can still find lower ones. A sputtered or ALD film isn't made so, and its structure may differ.", "known_errors": {"levels": "At 30 sites of ten such defects in three compositions, r²SCAN's search was repeated with up to twice the starts and other random shakes. Of their 55 forms, 51 kept their energy within 0.05 eV. The other four differed by 0.3 to 0.5 eV (20 to 35% of r²SCAN's mean gap), two each way, so a search can miss a lower form. The two that fell were among the five traps beside F or Cl, so the level (+1/−1) may well be too high, there by 0.15 eV. In cells four times as large, relaxed again in r²SCAN at the lower cutoff and with no new search, 55 formation energies moved by 0.13 eV, and 39 levels by 0.12 (root mean squares; both about 9% of that gap). Those of charged added O, of two holes and of two trapped electrons moved by up to 0.5. At the same structures, 16 r²SCAN levels differed in VASP by 0.04 eV, and 47 formation energies by 0.08 (root mean squares; 3 and 6% of that gap). From each method's conduction edge, 27 two-electron levels of added O, and of N, F or Cl in an O's place, lay on average 0.60 eV higher in r²SCAN than in the RPA with G₀W₀'s edge, and 0.42 higher in HSE06 (20 and 14% of G₀W₀'s gap). DD-PBE0's and HISS's differed from the RPA's by 2 and 4% of it (root mean squares)."}, "lab_check": {"levels": "No energy or level of this defect in an amorphous film was compared with a measurement, so those and their trends with composition are unchecked. In crystals, the enthalpies of making ZnF₂ and GaF₃ from their metals' oxides and F₂, with O₂ given off, were compared with measured ones, at 298 K and with r²SCAN's harmonic modes. HSE06's were 2.5% off (0.05 eV for each F; a root mean square), within our bar of 0.2 eV, r²SCAN's and DD-PBE0's 3%, and HISS's 6%. In crystalline In₂O₃ and ZnO, r²SCAN's search found no form that traps further electrons. That agrees with measured films of In₂O₃ and (Mg,Zn)O, in which F is a shallow donor, though most of their F gives no carrier. HSE06's gap of amorphous InGaZnO₄ is 21% under measured ones, and DD-PBE0's and HISS's are 8 to 9% over."}, "density_g/cm³": 5.92, "sites": "12 in 6 cells, each an O that was chosen at random, apart from its cell's others", "of_which_are_in_a_lower_form_of_their_cell,_to_which_the_defect_led,_and_needn't_be_typical": 2, "of_which_had_their_hops_searched,_and_so_could_settle_lower": 11, "mean_gap_eV": {"r²SCAN": 0.93, "HSE06": 2.05, "DD-PBE0": 2.76, "HISS": 2.93, "HSE06, relaxed": 2.08}, "sites_with_a_form_from_r²SCAN's_search,_by_charge": {"+1": 12, "−1": 12}, "sites_with_both_even_charges,_by_the_stablest_at_the_conduction_edge": {"r²SCAN": {"+1": 12}, "HSE06": {"+1": 12}, "DD-PBE0": {"+1": 12}, "HISS": {"+1": 12}, "HSE06, relaxed": {"+1": 11}}, "the level (+1/−1) from the conduction edge, in eV": {"sites": 11, "mean": {"r²SCAN": 1.16, "HSE06": 0.99, "HISS": 0.75, "HSE06, relaxed": 0.96}, "standard_deviation": {"r²SCAN": 0.28, "HSE06": 0.32, "DD-PBE0": 0.32, "HISS": 0.38, "HSE06, relaxed": 0.32}, "most": {"r²SCAN": 1.55, "HSE06": 1.46, "DD-PBE0": 1.17, "HISS": 1.45, "HSE06, relaxed": 1.43}, "HSE06's_mean_by_the_metals": {"InZn3": "0.77 at 3 sites", "Zn4": "1.13 at 5 sites"}, "note": "At 11 of the 11 the trap is shallow in r²SCAN, and a larger cell may not hold it."}, "the formation energy at charge +1, in eV": {"sites": 12, "mean": {"r²SCAN": -1.48, "HSE06": -1.28, "DD-PBE0": -0.97, "HISS": -0.98, "HSE06, relaxed": -1.26}, "standard_deviation": {"r²SCAN": 0.41, "HSE06": 0.43, "DD-PBE0": 0.43, "HSE06, relaxed": 0.43}, "least": {"r²SCAN": -2.05, "HSE06": -1.93, "DD-PBE0": -1.63, "HISS": -1.85, "HSE06, relaxed": -1.91}, "HSE06's_mean_by_the_metals": {"In2Zn": "-1.55 at 3 sites", "Zn3": "-1.44 at 3 sites"}}, "the formation energy at charge −1, in eV": {"sites": 11, "mean": {"HSE06": 0.74, "DD-PBE0": 0.43, "HISS": 0.55, "HSE06, relaxed": 0.7}, "standard_deviation": {"HSE06": 0.54, "DD-PBE0": 0.55, "HISS": 0.64, "HSE06, relaxed": 0.54}, "least": {"r²SCAN": 0.25, "HSE06": 0.0, "DD-PBE0": -0.32, "HSE06, relaxed": -0.03}, "most": {"r²SCAN": 1.86, "HSE06": 1.87, "DD-PBE0": 1.57, "HISS": 1.81, "HSE06, relaxed": 1.84}, "note": "At 11 of the 11 the trap is shallow in r²SCAN, and a larger cell may not hold it."}, "the Fermi level at which the ion at charge +1 would take two electrons and part into a neutral vacancy and a distant ion, from the conduction edge, in eV": {"sites": 8, "mean": {"r²SCAN": 1.04, "HSE06": 0.83, "DD-PBE0": 0.52, "HISS": 0.54, "HSE06, relaxed": 0.81}, "standard_deviation": {"HSE06": 0.28, "DD-PBE0": 0.28, "HISS": 0.38, "HSE06, relaxed": 0.28}, "least": {"r²SCAN": 0.79, "HSE06": 0.61, "DD-PBE0": 0.3, "HISS": 0.24, "HSE06, relaxed": 0.58}, "most": {"r²SCAN": 1.53, "HSE06": 1.44, "DD-PBE0": 1.14, "HISS": 1.36, "HSE06, relaxed": 1.42}, "note": "Those that have it needn't be typical. At 3 of the 8 the vacancy is shallow in r²SCAN."}, "the energy of filling the same site's vacancy from ½F₂, from charge 0 to +1, with electrons at the conduction edge, in eV": {"sites": 8, "mean": {"r²SCAN": -5.2, "HSE06": -4.81, "DD-PBE0": -4.52, "HISS": -4.95, "HSE06, relaxed": -4.78}, "standard_deviation": {"r²SCAN": 0.3, "HSE06": 0.34, "DD-PBE0": 0.34, "HISS": 0.41, "HSE06, relaxed": 0.34}, "least": {"r²SCAN": -5.7, "HSE06": -5.47, "DD-PBE0": -5.19, "HISS": -5.85, "HSE06, relaxed": -5.44}, "most": {"r²SCAN": -4.83, "HSE06": -4.47, "DD-PBE0": -4.19, "HISS": -4.64, "HSE06, relaxed": -4.44}, "note": "Those that have it needn't be typical."}, "the energy of filling the same site's vacancy from ½F₂, from charge +2 to +1, with electrons at the conduction edge, in eV": {"sites": 8, "mean": {"r²SCAN": -4.39, "HSE06": -4.41, "DD-PBE0": -4.74, "HISS": -5.09, "HSE06, relaxed": -4.42}, "standard_deviation": {"HSE06": 0.36, "DD-PBE0": 0.36, "HISS": 0.39, "HSE06, relaxed": 0.34}, "least": {"r²SCAN": -4.75, "HSE06": -4.79, "DD-PBE0": -5.12, "HISS": -5.48, "HSE06, relaxed": -4.79}, "most": {"r²SCAN": -3.75, "HSE06": -3.78, "DD-PBE0": -4.11, "HISS": -4.45, "HSE06, relaxed": -3.8}, "note": "Those that have it needn't be typical."}}